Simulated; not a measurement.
{"formula": "Zr6Fe2Pd", "space_group": "Immm", "property": "electric field gradients and quadrupole couplings", "method": {"name": "r²SCAN", "program": "our DFT code", "known_error": "In our tests on 74 crystals, none a known magnet or with a U, 83 quadrupole couplings lay typically 10% from the measured ones, but small ones can be far off, and in four salts with nearly degenerate d orbitals Fe's Mössbauer splittings were mostly 1.6 to 3 times too large."}, "notes": ["The gradients are for atoms at rest. Vzz is the tensor's principal value of largest size. A coupling is the size of eQVzz/h, for the isotope's tabulated quadrupole moment Q (Stone, IAEA, INDC(NDS)-0833, 2021). A site's number counts its element's sites in the structure's order.", "The gradients are those of the magnetic state, whose order, uneven filling of the orbitals or slight distortion can give a site a gradient or an asymmetry that the structure's symmetry forbids. Where it makes a site's atoms differ, the largest is given. An NQR line leaves out the hyperfine field of that order, which would split it.", "The remaining notes are on the crystal's structure and ground state.", "r²SCAN puts the magnetic metals Cr, Fe and Co too low in energy beside many of their compounds, so one that has been made can seem unstable, most of all where that element is among its competing phases.", "r²SCAN can give a metal moments that are too large, or that the real one lacks, and can choose the wrong order."], "caution": "Some of these results are doubtful; see the notes after them.", "structure": {"cell": {"a": 8.674, "b": 8.816, "c": 9.197}, "sites": [["Zr", "8l", 0, 0.3043, 0.2404], ["Zr", "8m", 0.1936, 0, 0.1729], ["Zr", "8n", 0.2815, 0.313, 0], ["Fe", "4g", 0, 0.1596, 0], ["Fe", "4i", 0, 0, 0.3816], ["Pd", "2b", 0, 0.5, 0.5], ["Pd", "2d", 0.5, 0, 0.5]], "relaxed_in": "r²SCAN", "starting_structure": "a calculated one from the Alexandria database"}, "values": {"sites": {"Zr1": {"Vzz_1e21_V_per_m2": 8.33, "asymmetry": 0.33, "isotope": "91Zr", "quadrupole_coupling_size_MHz": 35.4, "highest_NQR_line_MHz": 10.4}, "Zr2": {"Vzz_1e21_V_per_m2": 0.35, "asymmetry": 0.56, "isotope": "91Zr", "quadrupole_coupling_size_MHz": 1.49, "highest_NQR_line_MHz": 0.423}, "Zr3": {"Vzz_1e21_V_per_m2": -10.7, "asymmetry": 0.22, "isotope": "91Zr", "quadrupole_coupling_size_MHz": 45.5, "highest_NQR_line_MHz": 13.5}, "Fe1": {"Vzz_1e21_V_per_m2": 2.59, "asymmetry": 0.88}, "Fe2": {"Vzz_1e21_V_per_m2": -4.76, "asymmetry": 0.83}, "Pd1": {"Vzz_1e21_V_per_m2": 3.22, "asymmetry": 0.17, "Vzz_axis": "along c", "isotope": "105Pd", "quadrupole_coupling_size_MHz": 51.4, "highest_NQR_line_MHz": 15.3}, "Pd2": {"Vzz_1e21_V_per_m2": 6.04, "asymmetry": 0.64, "Vzz_axis": "along c", "isotope": "105Pd", "quadrupole_coupling_size_MHz": 96.4, "highest_NQR_line_MHz": 27.1}}}, "ground_state": {"method": "r²SCAN", "program": "our DFT code", "energy_above_hull_meV_per_atom": 124, "magnetic_order": "ferromagnetic", "kind_of_order_is_decided_in_this_method": false}, "notes_on_the_results": {"notes": ["The gradient at Pd1 and Pd2 is what is left of large parts that cancel. In our repeats of gradients over 0.3 × 10²¹ V/m² that passed our other checks, our DFT code's and VASP's sizes differed by over a quarter at 3 of 36 sites of Pd and 12 of 55 of Pt.", "At Zr1, Zr2, Zr3, Fe1 and Fe2, a coarser mesh of k-points may change the gradient by up to a quarter, or by 0.04 × 10²¹ V/m² where it is small.", "Where the asymmetry is near 1, Vzz's sign and axis say little.", "The remaining notes are on the crystal's structure and ground state.", "The magnetic order is undecided, since the lowest states are too close to rank with confidence."]}, "run_times": {"this_property": ["Our DFT code, r²SCAN single point with electric field gradients (18 atoms, 576 k-points, spin-polarised): 22 min on 32 vCPUs (Intel Xeon).", "Our DFT code, r²SCAN single point with electric field gradients (18 atoms, 256 k-points, spin-polarised): 25 min on 16 vCPUs (Intel Xeon).", "Our DFT code, r²SCAN single point (18 atoms, 256 k-points, spin-polarised): 19 min on 16 vCPUs (AMD EPYC).", "Together these used 23 vCPU-hours."]}}